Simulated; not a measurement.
{"formula": "Rb2PdI3F", "space_group": "Amm2", "property": "Bader charges", "method": {"name": "r²SCAN+rVV10, with Bader's analysis of the density", "program": "our DFT code", "known_error": "In our tests on over 100 crystals, our DFT code's and VASP's mean charges of an element differed by 0.01 e in the median, and by about 0.3 e at most, in perchlorates, where our DFT code's match a calculation with all the electrons."}, "notes": ["Sites are numbered by element in the order of the structure's list, and are given only where an element's atoms differ by 0.05 e or more.", "A Bader charge is not an oxidation state: in a salt it's usually smaller, and in an alloy it also counts how the atoms share the space.", "Our own script averages the atoms' charges, and gives any maximum of the density on a bond between two like atoms of a non-metal or metalloid to those atoms.", "The values leave out spin–orbit coupling."], "caution": "The crystal's structure or ground state is in some doubt; see the notes after the results.", "values": {"mean_charges_e": {"Rb": 0.85, "Pd": 0.31, "I": -0.41, "F": -0.78}, "charges_of_unlike_sites_e": {"I1": -0.35, "I2": -0.44}, "mean_basin_volumes_Å3": {"Rb": 27.6, "Pd": 24.1, "I": 47.1, "F": 16.8}}, "structure": {"cell": {"a": 4.334, "b": 9.41, "c": 11.828}, "sites": [["Rb", "4d", 0, 0.1926, 0], ["Pd", "2b", 0.5, 0, 0.2361], ["I", "2b", 0.5, 0, 0.452], ["I", "4e", 0.5, 0.2198, 0.739], ["F", "2b", 0.5, 0, 0.0583]], "relaxed_in": "r²SCAN+rVV10", "starting_structure": "a calculated one from the Open Quantum Materials Database"}, "ground_state": {"method": "r²SCAN+rVV10", "program": "our DFT code", "energy_above_hull_meV_per_atom": 50, "magnetic_order": "none"}, "notes_on_the_results": {"notes": ["The remaining notes are on the crystal's structure and ground state.", "In our tests on compounds of Rh, Ir, Pd, Pt or Au with oxygen or a halogen, so narrow a gap in r²SCAN+rVV10 was typically 45 to 65% narrower than HSE06's, which may itself be too wide."]}, "run_times": {"this_property": ["Our DFT code, r²SCAN+rVV10 single point with Bader charges (7 atoms, 168 k-points): 16 s on 4 vCPUs (AMD EPYC)."]}}